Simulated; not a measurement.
{"formula": "SrAg2Al2", "space_group": "I4/mmm", "property": "plasma frequency and Fermi velocity", "method": {"name": "r²SCAN", "program": "The DFT code and BoltzTraP2 26.3.1", "known_error": "In our tests on 28 metals, its plasma frequencies missed the measured ones by 13% in the median and were mostly too high, most of all in the magnets Fe and FeSn, at 1.7 and 2.6 times the measured."}, "notes": ["BoltzTraP2 interpolated the bands from 1183 irreducible k-points. The sums over the Fermi surface are at 300 K, without spin–orbit coupling. The plasma frequency is Drude's, unscreened. All electrons are taken to have one mean free path λ, which isn't calculated. Correlations that make electrons heavier are left out."], "structure": {"cell": {"a": 4.366, "c": 11.599}, "sites": [["Sr", "2a", 0, 0, 0], ["Ag", "4e", 0, 0, 0.3772], ["Al", "4d", 0, 0.5, 0.25]], "relaxed_in": "r²SCAN", "starting_structure": "a calculated one from the Open Quantum Materials Database"}, "values": {"plasma_frequency_eV": 6.07, "rms_fermi_velocity_1e5_m_per_s": 8.17, "resistivity_times_mean_free_path_1e-16_ohm_m2": 11.3, "lowest_plasma_frequency_eV": 4.82, "highest_plasma_frequency_eV": 6.61, "resistivity_times_mean_free_path_along_best_axis_1e-16_ohm_m2": 9.6, "resistivity_times_mean_free_path_along_worst_axis_1e-16_ohm_m2": 17.6}, "ground_state": {"method": "r²SCAN", "program": "dft", "energy_above_hull_meV_per_atom": 49, "magnetic_order": "none"}, "notes_on_the_results": {"notes": ["The plasma frequency is 6.61 eV in the ab plane and 4.82 along c, with a root mean square of 6.07. On their own k-mesh, these sums have 0.47 states per eV and atom at the Fermi level.", "The resistivity times λ is 9.60 × 10⁻¹⁶ Ω m² in the ab plane and 17.6 along c, with a harmonic mean of 11.3."]}, "run_times": {"this_property": ["r²SCAN single point with band energies, 5 runs (5 atoms, 400 k-points): from 8 s (bands at 87 k-points) to 27 s (bands at 320 k-points) on 4 vCPUs, summing to 76 s.", "r²SCAN single point with band energies, 2 runs (5 atoms, 400 k-points): 6 s (bands at 444 k-points) and 12 s (bands at 1,183 k-points) on 16 vCPUs (Intel Xeon).", "BoltzTraP2, band interpolation and Boltzmann transport, 4 runs (5 atoms, 5 bands): from 10 s (87 irreducible k-points) to 20 s (1,183 irreducible k-points) on 4 vCPUs (AMD EPYC), summing to 53 s.", "Together these used 13 vCPU-minutes."]}}